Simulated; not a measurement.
{"formula": "CrFeAl4", "space_group": "P4/mmm", "property": "orbital make-up of the electronic states", "method": {"name": "r²SCAN, with Löwdin's projections of the states", "program": "our DFT code", "known_error": "In our tests on 61 crystals, our DFT code and VASP agreed within 0.05 eV on a centre and 1 point on a share nine times in ten, but another choice of orbitals often changes a share by 10 to 60% of itself, and typically moves a centre by 0.1 eV, or by 0.3 for an early metal's d and 0.7 for a metal's p."}, "notes": ["Our DFT code projects the states on free atoms' orbitals, made orthogonal by Löwdin's method, and our own script averages over energy, so counts and shares are approximate.", "A shell's centre is the mean energy of the middle 80% of its filled states, over all its element's atoms, and its marks are the means around their 10% and 90% points. Its count includes its share of the bonds, so a formally empty shell has one too.", "Energies are from the Fermi level, and states are counted down to −12 eV, or −17 for Cr 3d and Al 3p. A shell may have gaps between its marks, so its centre is a mean and needn't be a level. Weight in a distant band can pull a mark far out, and the centre too.", "Densities of states are of both spins, and are converged to about 5%, except beside narrow peaks and in dips. Those at the Fermi level are averaged over about 0.1 eV, so beside a steep edge they take in its tail.", "The rest of the states lies in shells that aren't named, such as most elements' outer s, or in no orbital, as between the atoms. Most metals' empty p shells aren't projected on, so their neighbours' counts and shares take in part of that weight.", "The remaining notes are on the crystal's structure and ground state.", "r²SCAN puts the magnetic metals Cr, Fe and Co too low in energy beside many of their compounds, so one that has been made can seem unstable, most of all where that element is among its competing phases.", "r²SCAN can give a metal moments that are too large, or that the real one lacks, and can choose the wrong order."], "structure": {"cell": {"a": 3.021, "c": 8.771}, "sites": [["Cr", "1a", 0, 0, 0], ["Fe", "1d", 0.5, 0.5, 0.5], ["Al", "2g", 0, 0, 0.3523], ["Al", "2h", 0.5, 0.5, 0.165]], "relaxed_in": "r²SCAN", "starting_structure": "a calculated one from the Open Quantum Materials Database"}, "values": {"filled_shells": {"Cr 3d": {"electrons_per_atom": 5.4, "centre_eV": -1.85, "lower_mark_eV": -4.3, "upper_mark_eV": -0.8}, "Fe 3d": {"electrons_per_atom": 7.1, "centre_eV": -1.72, "lower_mark_eV": -3.7, "upper_mark_eV": -0.7}, "Al 3p": {"electrons_per_atom": 2.2, "centre_eV": -4.07, "lower_mark_eV": -8.3, "upper_mark_eV": -1.0}}, "states_at_the_fermi_level_per_eV_per_atom": 0.1, "mean_states_per_eV_per_atom_in_ranges_from_the_fermi_level": {"−1.5 to 0 eV": 0.82, "−0.3 to 0 eV": 0.15, "0 to 0.3 eV": 0.13, "0 to 1.5 eV": 0.41}, "shares_at_the_fermi_level_percent": {"Al 3p": 38, "Cr 3d": 33, "Fe 3d": 10, "the rest": 20}, "states_at_the_fermi_level_per_eV_per_atom_of_its_element": {"Cr 3d": 0.2, "Fe 3d": 0.059, "Al 3p": 0.058}}, "ground_state": {"method": "r²SCAN", "program": "our DFT code", "energy_above_hull_meV_per_atom": 45, "magnetic_order": "antiferromagnetic"}, "notes_on_the_results": {"notes": ["Within 1.5 eV of the Fermi level the density of states, per eV and atom and averaged over about 0.1 eV, is highest (1.39) at −0.95 eV. It stays above half of that from −2.53 to −0.53 eV, which reaches beyond those 1.5 eV. Within 1.5 eV of the Fermi level it is lowest (0.10) at the Fermi level."]}, "run_times": {"this_property": ["Our DFT code, r²SCAN single point with density of states (24 atoms, 192 k-points, 900-point k-mesh for the density of states, spin-polarised): 53 s on 16 vCPUs (AMD EPYC)."]}}